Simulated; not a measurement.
{"formula": "As2Te2S", "space_group": "P-1", "property": "Seebeck coefficient against doping and temperature", "of": {"carriers": "electrons"}, "method": {"name": "Boltzmann equation at a constant relaxation time, on r²SCAN's bands with spin–orbit coupling and without rVV10", "program": "The DFT code and BoltzTraP2 26.3.1", "known_error": "In our tests on 18 doped crystals with gaps under 1 eV in r²SCAN, it missed 76 measured coefficients by 24 μV/K in the median, and nine in ten by under 100."}, "notes": ["BoltzTraP2 interpolated the bands from 504 k-points that symmetry leaves distinct, and misses further points near the edges by about 1 meV.", "The undoped values hang on the gap, and the coefficient above all on the assumption that electrons and holes have the same relaxation time. At 300 K they hold only for a perfect crystal, since a real one's defects can outnumber so few carriers.", "Each mass is that of one parabolic band with as many electrons and the same conductivity or Seebeck coefficient. Those are of the electrons alone, and count the undoped crystal's own among them.", "While one sign of carrier conducts, the coefficient depends on how the relaxation time changes with energy, and not on its length. The second set of values has scattering in proportion to the density of states, which in doped crystals missed measurements by more, nearly always falling short, and sometimes had the wrong sign.", "Doping only moves the Fermi level in the static crystal's bands, which is crude at 10²¹ per cm³. Phonon drag and polarons are left out, and whether the crystal can be so doped or so heated isn't calculated."], "caution": "Some of these results are doubtful; see the notes after them.", "structure": {"cell": {"a": 6.094, "b": 6.685, "c": 7.64, "alpha": 80.08, "beta": 79.14, "gamma": 77.26}, "sites": [["As", "2i", 0.0673, 0.2429, 0.2349], ["As", "2i", 0.3547, 0.7342, 0.1245], ["Te", "2i", 0.2194, 0.2193, 0.8892], ["Te", "2i", 0.399, 0.3708, 0.3314], ["S", "2i", 0.2, 0.9068, 0.361]], "relaxed_in": "r²SCAN+rVV10", "starting_structure": "a calculated one from the Alexandria database"}, "values": {"net_doping_per_cm3": [1e+18, 1e+19, 1e+20, 1e+21], "seebeck_coefficient_microvolt_per_K": {"300 K": [-461, -270, -119, -26], "600 K": [-366, -376, -202, -47], "900 K": [-224, -292, -243, -66]}, "seebeck_coefficient_with_scattering_by_density_of_states_microvolt_per_K": {"300 K": [-389, -199, -51, -48], "600 K": [-361, -297, -131, -65], "900 K": [-255, -279, -194, -71]}, "seebeck_coefficient_by_axis_microvolt_per_K": {"best conducting": {"300 K": [-466, -275, -126, -28], "600 K": [-445, -388, -210, -50], "900 K": [-308, -342, -251, -68]}, "second": {"300 K": [-444, -251, -92, -7], "600 K": [-28, -318, -158, -24], "900 K": [104, -29, -187, -50]}, "third": {"300 K": [-445, -252, -98, 7], "600 K": [-283, -333, -160, -8], "900 K": [-83, -180, -193, -41]}}, "conductivity_over_relaxation_time_1e18_per_ohm_m_s": {"300 K": [0.087, 0.86, 7.8, 56], "600 K": [0.16, 0.75, 7.0, 54], "900 K": [0.94, 1.2, 6.5, 52]}, "conductivity_over_relaxation_time_by_axis_1e18_per_ohm_m_s": {"best conducting": {"300 K": [0.2, 2.0, 19, 150], "600 K": [0.35, 1.9, 18, 150], "900 K": [2.1, 3.0, 17, 140]}, "second": {"300 K": [0.036, 0.35, 2.7, 8.0], "600 K": [0.074, 0.25, 2.0, 7.8], "900 K": [0.46, 0.46, 1.6, 7.6]}, "third": {"300 K": [0.024, 0.23, 1.8, 4.8], "600 K": [0.038, 0.17, 1.4, 4.7], "900 K": [0.21, 0.25, 1.1, 4.7]}}, "undoped_seebeck_coefficient_microvolt_per_K": {"300 K": -381, "600 K": -251, "900 K": -213}, "undoped_seebeck_coefficient_with_scattering_by_density_of_states_microvolt_per_K": {"300 K": -574, "600 K": -308, "900 K": -249}, "undoped_seebeck_coefficient_by_axis_microvolt_per_K": {"best conducting": {"300 K": -617, "600 K": -379, "900 K": -300}, "second": {"300 K": 222, "600 K": 152, "900 K": 119}, "third": {"300 K": -368, "600 K": -161, "900 K": -69}}, "undoped_conductivity_over_relaxation_time_1e18_per_ohm_m_s": {"300 K": 0.00063, "600 K": 0.12, "900 K": 0.91}, "undoped_conductivity_over_relaxation_time_by_axis_1e18_per_ohm_m_s": {"best conducting": {"300 K": 0.0012, "600 K": 0.26, "900 K": 2.1}, "second": {"300 K": 0.00048, "600 K": 0.076, "900 K": 0.46}, "third": {"300 K": 0.00019, "600 K": 0.031, "900 K": 0.2}}, "undoped_carriers_of_each_sign_per_cm3": {"300 K": 5200000000000000.0, "600 K": 1.2e+18, "900 K": 1e+19}, "fermi_level_above_the_conduction_band_bottom_eV": {"300 K": [-0.07, -0.01, 0.09, 0.3], "600 K": [-0.18, -0.09, 0.05, 0.31], "900 K": [-0.19, -0.15, 0.0, 0.31]}, "conductivity_mass_in_electron_masses": {"300 K": [0.32, 0.33, 0.36, 0.51], "600 K": [0.38, 0.38, 0.4, 0.52], "900 K": [0.42, 0.43, 0.44, 0.54]}, "seebeck_mass_in_electron_masses": {"300 K": [0.78, 0.8, 0.96, 0.85], "600 K": [0.97, 0.98, 1.1, 0.8], "900 K": [1.0, 1.0, 1.0, 0.76]}, "highest_power_factor_over_relaxation_time_1e10_W_per_m_K2_s": {"300 K": 13, "600 K": 32, "900 K": 46}, "doping_at_that_power_factor_per_cm3": {"300 K": 3e+20, "600 K": 3e+20, "900 K": 3e+20}, "seebeck_coefficient_at_that_power_factor_microvolt_per_K": {"300 K": -79, "600 K": -141, "900 K": -165}, "with_a_coefficient_of_at_least_100_microvolt_per_K": {"highest_power_factor_over_relaxation_time_1e10_W_per_m_K2_s": {"300 K": 12}, "doping_at_that_power_factor_per_cm3": {"300 K": 2e+20}, "seebeck_coefficient_at_that_power_factor_microvolt_per_K": {"300 K": -101}}, "gap_of_these_bands_eV": 0.44}, "ground_state": {"method": "r²SCAN+rVV10", "program": "dft", "energy_above_hull_meV_per_atom": 59, "magnetic_order": "none"}, "notes_on_the_results": {"notes": ["The undoped crystal's own electrons and holes change the coefficient by 10 μV/K or more up to 10¹⁸ per cm³ at 600 K and up to 10¹⁹ at 900 K, and the second set's often at heavier doping and lower temperature too. Those values hang on the gap, and on giving electrons and holes the same relaxation time. r²SCAN usually makes a gap too narrow. HSE06 gives these bands a gap of 0.74 eV.", "The bands have a gap of 0.44 eV, against a gap of 0.45 eV without spin–orbit coupling.", "Within 0.3 eV of their bottom, the conduction bands have minima at a point near k = (0.45, 0.27, 0.35) (2 valleys). Here k is in the reciprocal axes of the conventional cell. Valleys with a barrier of under 15 meV between them count as one.", "The values without an axis are for grains of all orientations side by side. In so low a symmetry the axes are the conductivity's principal ones, which are found anew at each doping and temperature. It can conduct under 5% as well along the third as it does at best, so the coefficient there is of little use, and a few carriers of the other sign can set it.", "The highest power factor is sought among the dopings of 10¹⁷ to 10²¹ per cm³ that give the coefficient the carriers' own sign, and leave the Fermi level within 0.5 eV of the gap. At 300 K its coefficient is under 100 μV/K in size, so the carriers' own conduction of heat would leave a poor thermoelectric.", "The remaining notes are on the crystal's structure and ground state.", "The crystal's relaxation moved far from the starting structure.", "Another structure of this formula, one built by analogy with a form of Bi₂Te₂S, in space group R-3m, whose strongest bonds, judged by their lengths, form layers, lies 28 meV per atom below the crystal.", "In r²SCAN+rVV10, a gap as narrow as this crystal's is often half the real one, or less."]}, "run_times": {"this_property": ["r²SCAN single point (10 atoms, 36 k-points): 9 s on 4 vCPUs (AMD EPYC).", "r²SCAN single point (10 atoms, 144 k-points): 13 s on 16 vCPUs (AMD EPYC).", "r²SCAN single point with band energies, 2 runs (10 atoms, 80 k-points): 10 s (bands at 52 k-points) and 11 s (bands at 240 k-points) on 16 vCPUs (AMD EPYC).", "r²SCAN single point with band energies (10 atoms, 80 k-points, bands at 15 k-points): 17 s on 4 vCPUs (AMD EPYC).", "r²SCAN+SOC single point with band energies, 3 runs (10 atoms, 72 k-points): from 35 s (bands at 74 k-points) to 99 s (bands at 270 k-points) on 16 vCPUs (AMD EPYC), summing to 3.3 min.", "BoltzTraP2, band interpolation and Boltzmann transport (10 atoms, 8 bands, 504 irreducible k-points): 5 s on 4 vCPUs (AMD EPYC).", "BoltzTraP2, band interpolation and search for valleys (10 atoms, 8 bands, 504 irreducible k-points): 4 s on 4 vCPUs (AMD EPYC).", "Together these used 65 vCPU-minutes."]}}